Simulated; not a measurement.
{"formula": "Sc3RhPd2", "space_group": "P4/mmm", "property": "optical response and colour of a metal", "method": {"name": "r²SCAN", "program": "dft", "known_error": "In our tests on 21 metals, its reflectance near 633 nm missed the measured one by 4 percentage points in the median, but by 19 to 28 in copper, TiN and AuAl₂, and in an earlier test by 38 in VN."}, "notes": ["The spectrum is that of independent particles, without local fields or spin–orbit coupling. The free electrons' damping isn't calculated, but taken as 0.1 eV. The transitions between bands are smeared by 0.1 eV, and their lifetimes, which would smooth peaks and dips, are left out.", "A reflectance is a flat surface's at normal incidence, and the colour is that of its mirror reflection in daylight. They and ε are means over polarisations. The film is free-standing and has that mean ε, and the sunlight is AM1.5G. The sphere is far smaller than the wavelength, and a value for a range is a mean over photon energy. The dip is the lowest clear local minimum from 390 to 750 nm, and its place is only rough.", "The lowest plasmon is taken as the first energy at which ε₁ rises through zero with an ε₂ under 2, or under 5 if that zero is sharp. The strongest peak of energy loss can lie far higher. Over 8 eV ε₁ often grazes zero, so the plasmon can be many eV wide, and another zero could have counted. Its energy hasn't been tested against measurement."], "values": {"unscreened_plasma_energy_of_free_electrons_eV": 5.86, "least_unscreened_plasma_energy_over_polarisations_eV": 5.59, "polarisation_of_plasmon_and_onset": "along c", "lowest_plasmon_eV": 11.03, "interband_onset_eV": null, "reflectance_percent": {"450 nm": 25, "550 nm": 43, "633 nm": 53, "650 nm": 55}, "permittivity_at_633_nm": {"ε1": -4.2, "ε2": 8.0}, "dip_in_reflectance": {"wavelength_nm": 420, "reflectance_percent": 23}, "interband_ε2": {"0.5 eV": 46, "0.75 eV": 30, "1 eV": 18, "1.25 eV": 10, "1.5 eV": 7.7, "2 eV": 7.4, "3 eV": 4.8, "5 eV": 13}, "plasmonic_quality_−ε1/ε2_at_633_nm": 0.52, "colour_CIELAB": {"L*": 72, "a*": 2, "b*": 23, "C*": 23}, "sunlight_absorbed_by_an_opaque_piece_percent": 39, "daylight_through_a_10_nm_film_percent": 50, "width_of_hyperbolic_range_eV": 0.0, "absorption_of_a_small_sphere_in_water_um2_per_um3": {"400 to 700 nm": 27, "700 to 1350 nm": 7.2}, "mean_interband_ε2_from_800_to_2500_nm": 20}, "structure": {"cell": {"a": 3.243, "c": 9.936}, "sites": [["Sc", "1a", 0, 0, 0], ["Sc", "2g", 0, 0, 0.3387], ["Rh", "1d", 0.5, 0.5, 0.5], ["Pd", "2h", 0.5, 0.5, 0.1684]], "relaxed_in": "r²SCAN", "starting_structure": "a guess, made by putting other elements into another crystal's structure, and relaxing or resizing it with learned potentials"}, "ground_state": {"method": "r²SCAN", "program": "dft", "energy_above_hull_meV_per_atom": 5, "magnetic_order": "none"}, "notes_on_the_results": {"notes": ["The free electrons' plasma energy is 5.86 eV (5.6 across c and 6.4 along c). The plasmon is given for light polarised along c, where the crystal conducts best. That polarisation's ε₁ first rises through zero at 2.53 eV, but with an ε₂ of 4.2 that is too damped to count as a plasmon. With such a loss a zero counts only if its width is under a fifth of its energy, and this one's width is 0.73 eV. The lowest zero that is sharp, or has little loss, is the plasmon at 11.03 eV.", "Up to 8 eV, the mean ε₂ of the transitions between bands has a local peak of 18 at 4.6 eV. For light polarised along c, the ε₂ of the transitions between bands is already over 1 at 0.3 eV, the lowest energy that is looked at, so no onset is given. A clear window, in which it stays under 1 just above the plasmon, is looked for only where the plasmon lies under 5 eV.", "Between 0.5 and 5 eV, a small sphere of it in water absorbs with its most prominent peak at 2.40 eV, where its cross-section for each volume is 36 μm² per μm³ and ε is −1.6 + 4.9i for the polarisation that absorbs most. The sphere's plasmon needs ε₁ near −3.5 and a small ε₂.", "From 4.56 eV to 4.69 eV, ε₁ is negative for one polarisation and positive for another, and that is the widest of several such stretches. But to count as hyperbolic it has to be larger in size than ε₂ in both, and no such range is 0.05 eV wide. Within that stretch it comes nearest at 4.63 eV, where ε is 1.6 + 17i across c and −1.8 + 18i along c."]}, "run_times": {"this_property": ["r²SCAN single point with independent-particle optics (6 atoms, 588 k-points, 147-point k-mesh for the optics, 108 bands, k·p interpolation between the k-points): 45 s on 4 vCPUs (AMD EPYC)."]}}